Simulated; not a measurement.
{"formula": "FeAm2SbO7", "space_group": "Imma", "property": "magnetic ground state among collinear orders", "method": {"name": "r²SCAN+U (U = 2.5 eV on Fe)", "program": "dft", "known_error": "On oxides and halides with a U in our tests, it told rightly whether a magnet has a net moment or is an antiferromagnet in 158 of 184, missed measured ordered moments by 0.3 μB on average, and gave an order to 10 of 11 that really have none."}, "notes": ["The moments are spins alone, and a site's is that within a sphere whose radius is about 0.4 of its atom's shortest bond.", "A label such as Am1 counts that element's sites, in the structure's order.", "The values with spin–orbit coupling rest on a further run, with no atom moved and the spins started along c. All the others leave it out.", "Nearly all the compounds of Am from which the hull is built are copies of like elements' compounds, so a missing competing phase is likelier than usual.", "A partly filled 5f shell has several states in r²SCAN, and a calculation can end in one that is up to 0.1 eV per atom above the lowest, with another gap and another ranking of the magnetic orders. In our tests against measurement, r²SCAN bound trivalent americium too weakly, by about 0.8 eV for each Am atom, and tetravalent by 0.4. So it can make americium divalent where it really isn't.", "The moments on americium are the spins alone, without the orbital moment. In trivalent americium, the usual kind, the orbital moment cancels the spin, so americium may really have no moment.", "The fillings of the 5f orbitals in these states weren't compared, so some of the difference between them may not be a coupling of the spins.", "r²SCAN puts the filled 5f levels of americium too high and the empty ones too low, so the real gap may be much wider than r²SCAN's, as it was by 1.5 to 2 eV in our tests of three dioxides.", "The ground state's two gaps alone don't show whether spin–orbit coupling has inverted the bands."], "caution": "Some of these results are doubtful; see the notes after them.", "structure": {"cell": {"a": 7.316, "b": 7.433, "c": 10.395}, "sites": [["Fe", "4c", 0.25, 0.25, 0.25], ["Am", "4a", 0, 0, 0], ["Am", "4d", 0.25, 0.25, 0.75], ["Sb", "4b", 0, 0, 0.5], ["O", "4e", 0, 0.25, 0.1648], ["O", "4e", 0, 0.25, 0.5746], ["O", "4e", 0, 0.25, 0.8735], ["O", "16j", 0.1998, 0.0401, 0.3753]], "relaxed_in": "r²SCAN+U (U = 2.5 eV on Fe)", "starting_structure": "a guess, made by putting other elements into another crystal's structure, with its cell estimated from like compounds, by learned potentials and a fit to DFT's volumes"}, "values": {"magnetic_order": "ferrimagnetic", "kind_of_order_is_decided_in_this_method": true, "net_moment_μB_per_formula_unit": 12.0, "magnetisation_T": 0.99, "site_moments_μB": {"Fe": [4.04, -4.04], "Am1": 5.36, "Am2": 5.34, "O1": -0.04, "O3": -0.07, "O4": [0.05, -0.08]}, "with_spin_orbit": {"sizes_of_spin_moments_μB": {"Fe": 4.03, "Am": 5.17}, "net_spin_moment_μB_per_formula_unit": 11.69}, "without_it_on_the_same_k_points": {"sizes_of_spin_moments_μB": {"Fe": 4.03, "Am": 5.35}, "net_spin_moment_μB_per_formula_unit": 12.0}, "list_of_orders": [{"order": "the ground state's order (spins opposed in all of the Fe–Fe pairs at 3.66 Å, none of the Am2–Am2 pairs at 3.66 Å and none of the Am1–Am2 pairs at 3.68 Å)", "energy_meV_per_magnetic_atom": -22}, {"order": "spins opposed in all of the Fe–Fe pairs at 3.66 Å, none of the Am2–Am2 pairs at 3.66 Å and half of the Am1–Am2 pairs at 3.68 Å", "energy_meV_per_magnetic_atom": -14.7}, {"order": "spins opposed in all of the Fe–Fe pairs at 3.66 Å, all of the Am2–Am2 pairs at 3.66 Å, half of the Am1–Am2 pairs at 3.68 Å and none of the Am2–Fe pairs at 3.72 Å", "energy_meV_per_magnetic_atom": -12.5}, {"order": "Am opposed to Fe (spins opposed in none of the Fe–Fe pairs at 3.66 Å, none of the Am2–Am2 pairs at 3.66 Å, none of the Am1–Am2 pairs at 3.68 Å and all of the Am2–Fe pairs at 3.72 Å)", "energy_meV_per_magnetic_atom": -7.8}, {"order": "parallel spins", "energy_meV_per_magnetic_atom": 0}]}, "ground_state": {"method": "r²SCAN+U", "program": "dft", "energy_above_hull_meV_per_atom": 0}, "notes_on_the_results": {"notes": ["By their coarse meshes of k-points, the list's energies can be several meV off.", "Spins are opposed in all of the Fe–Fe pairs at 3.66 Å and in none of the Am1–Am2 pairs at 3.68 Å.", "This is the lowest state found from 28 collinear starts. The list's distances and energies, per Fe or Am atom, are from rougher runs with fewer k-points, on the structure relaxed from parallel spins. With the two compared states relaxed and with the full k-points, this state lies 23 meV per Fe or Am atom below parallel spins. The list leaves out further states, from −12.1 up.", "The electrons with a U may settle in several states, and this is the lowest that a search found in this cell."]}}